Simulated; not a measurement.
{"formula": "SrAlSb2", "space_group": "C2/c", "property": "orbital make-up of the electronic states", "method": {"name": "r²SCAN+rVV10, with Löwdin's projections of the states", "program": "our DFT code", "known_error": "In our tests on 61 crystals, our DFT code and VASP agreed within 0.05 eV on a centre and 1 point on a share nine times in ten, but another choice of orbitals often changes a share by 10 to 60% of itself, and typically moves a centre by 0.1 eV, or by 0.3 for an early metal's d and 0.7 for a metal's p."}, "notes": ["Our DFT code projects the states on free atoms' orbitals, made orthogonal by Löwdin's method, and our own script averages over energy, so counts and shares are approximate.", "A shell's centre is the mean energy of the middle 80% of its filled states, over all its element's atoms, and its marks are the means around their 10% and 90% points. Its count includes its share of the bonds, so a formally empty shell has one too.", "Energies are from the valence-band top, and states are counted down to −17 eV. A shell may have gaps between its marks, so its centre is a mean and needn't be a level. Weight in a distant band can pull a mark far out, and the centre too.", "The shares of the highest filled and the lowest empty state are means over any states that are degenerate with them. Those within 0.3 eV can differ, since a flatter band nearby can outweigh that state.", "The rest of the states lies in shells that aren't named, such as most elements' outer s, or in no orbital, as between the atoms. Most metals' empty p shells aren't projected on, so their neighbours' counts and shares take in part of that weight.", "The empty d shell of Sr is projected on for the shares, and not for the counts.", "The d shell of Sr is wide enough to take in part of the neighbours' states, so its weight in the filled states can be too high.", "These states are calculated without spin–orbit coupling, which would split Sb 5p.", "The remaining notes are on the crystal's structure and ground state.", "Without spin–orbit coupling, a narrow gap in r²SCAN+rVV10 of a compound of Sb, Te, Hg or Tl can be too wide as well as too narrow."], "structure": {"cell": {"a": 11.101, "b": 12.896, "c": 15.369, "beta": 109.96}, "sites": [["Sr", "8f", 0.0262, 0.2067, 0.3825], ["Sr", "8f", 0.2056, 0.4613, 0.1311], ["Al", "8f", 0.0616, 0.1551, 0.6455], ["Al", "8f", 0.1752, 0.4088, 0.8338], ["Sb", "4e", 0, 0.4433, 0.25], ["Sb", "4e", 0, 0.9794, 0.25], ["Sb", "8f", 0.119, 0.2881, 0.9587], ["Sb", "8f", 0.138, 0.0269, 0.5377], ["Sb", "8f", 0.2444, 0.292, 0.7155]], "relaxed_in": "r²SCAN+rVV10", "starting_structure": "a calculated one from the Alexandria database"}, "values": {"filled_shells": {"Al 3p": {"electrons_per_atom": 2.0, "centre_eV": null, "lower_mark_eV": null, "upper_mark_eV": -1.1}, "Sb 5s": {"electrons_per_atom": 1.6, "centre_eV": -8.87, "lower_mark_eV": -10.4, "upper_mark_eV": -4.9}, "Sb 5p": {"electrons_per_atom": 4.0, "centre_eV": -2.05, "lower_mark_eV": -4.5, "upper_mark_eV": -0.5}}, "shares_within_0.3_eV_of_the_valence_band_top_percent": {"Sb 5p": 77, "Sr 4d": 11, "Al 3p": 7, "Sb 5s": 1, "the rest": 4}, "shares_within_0.3_eV_of_the_conduction_band_bottom_percent": {"Sb 5p": 50, "Sr 4d": 15, "Al 3p": 12, "Sb 5s": 9, "the rest": 13}, "shares_of_the_highest_filled_state_percent": {"Sb 5p": 80, "Sr 4d": 12, "Al 3p": 5, "Sb 5s": 1, "the rest": 3}, "shares_of_the_lowest_empty_state_percent": {"Sb 5p": 49, "Al 3p": 14, "Sb 5s": 12, "Sr 4d": 10, "the rest": 15}}, "ground_state": {"method": "r²SCAN+rVV10", "program": "our DFT code", "energy_above_hull_meV_per_atom": 102, "magnetic_order": "none"}, "notes_on_the_results": {"notes": ["Part of Al 3p lies far down, among the s bands, which pull its lower mark down to −9.4 eV, and can pull its centre too, which comes out at −4.02 eV, so neither is given as a value."]}, "run_times": {"this_property": ["Our DFT code, r²SCAN+rVV10 single point with density of states, 2 runs (32 atoms, 48 k-points, 196-point k-mesh for the density of states): 3.7 to 5.0 min each on 16 vCPUs (Intel Xeon).", "Of these, the runs added for the analysis of the shells (methods run: r²SCAN+rVV10) used 59 vCPU-minutes.", "Of these, the runs added for the analysis of the band edges (methods run: r²SCAN+rVV10) used 81 vCPU-minutes.", "A calculation may also rest on runs that weren't added for it."]}}